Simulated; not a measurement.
{"formula": "Ga2O3", "space_group": "C2/m", "property": "point defect", "of": {"defect": "Al on Ga's site", "site": ["Ga", "4i", 0.0905, 0, 0.2948]}, "method": {"name": "HSE06 supercell at one k-point, with the atoms relaxed from where r²SCAN left them after a search in PBEsol, and corrected for its size, with r²SCAN's changes of energy in a larger supercell of 160 atoms", "program": "VASP 6.6.1, with our DFT code for the band gap and the permittivities, and pydefect 0.10.1 for the correction", "known_error": "This sort of defect wasn't checked systematically, but donors' levels deeper than 0.1 eV were 0.3 eV from measured ones on average, and anion vacancies' 0.5 eV; those tests had no larger supercell and no relaxation in the hybrid."}, "notes": ["An electron that might trap itself beside it wasn't sought. An element's sites are numbered in the order in which the structure lists them.", "The remaining notes are on the crystal's structure and ground state.", "The gap in r²SCAN is typically 20 to 30% too narrow, by our tests."], "caution": "Some of these results are doubtful; see the notes after them.", "structure": {"cell": {"a": 12.255, "b": 3.039, "c": 5.808, "beta": 103.81}, "sites": [["Ga", "4i", 0.0905, 0, 0.2948], ["Ga", "4i", 0.3413, 0, 0.1855], ["O", "4i", 0.1642, 0, 0.6092], ["O", "4i", 0.1733, 0, 0.0635], ["O", "4i", 0.4963, 0, 0.7562]], "relaxed_in": "r²SCAN", "starting_structure": "a measured one from the Crystallography Open Database"}, "values": {"stable_charges": null, "transition_levels": null}, "ground_state": {"method": "r²SCAN", "program": "our DFT code", "energy_above_hull_meV_per_atom": 0, "magnetic_order": "none"}, "notes_on_the_results": {"notes": ["Charges from +2 to −2 were calculated, in a supercell of 80 atoms whose images lie 9.5 Å apart. There, at one mean-value k-point, away from Γ, VASP relaxed 55 defect structures with PBEsol, and then, with r²SCAN, the best at each charge that the defect held. A relaxation stops, often at its first step in the second functional, once it is predicted to gain under 4 meV more in the first or 8 meV in the second, and that gain is counted. One that runs out of steps may have up to 50 meV left. The size correction (after Kumagai and Oba) uses a static permittivity of 10.0 to 12.4 by axis. Each of two sites of Ga had its own search through the charges. The numbers here are for the site Ga1, on which the defect costs least in r²SCAN, to within 0.1 eV, in mid-gap.", "VASP then relaxed the perfect cell and three of the defect's structures in HSE06, on the same lattice. The perfect cell's atoms moved by up to 0.01 Å, which gained 0.03 eV, and the defect's structures were given the same moves beforehand. The valence-band top is the perfect cell's highest level, moved by r²SCAN's step from its k-point to the true top. The gap of 4.21 eV is HSE06's by our DFT code on r²SCAN's structure, plus the 0.03 eV by which relaxing widened it at the cell's k-point.", "With r²SCAN, VASP also relaxed the states that are stable or nearly so in a larger supercell, of 160 atoms whose images lie 12.2 Å apart, and corrected them likewise. That changed their energies by +0.01 eV at +1 and 0.00 eV at 0. HSE06 wasn't run in that cell, and its energies at those charges are given the same changes.", "Its levels in HSE06 aren't settled, since the study in r²SCAN, with self-interaction taken out, traps a hole on it, and the hybrid binds it less than that study does, and by under 0.6 eV if at all, starting from a structure from that study.", "Counting from the valence-band top, the study from r²SCAN's energies, in HSE06's gap of 4.18 eV on r²SCAN's structure, has (+1/0) at 0.60 eV. That study's energy at a charge of +1 isn't plain r²SCAN's, whose self-interaction tends to spread a carrier. The trapped hole's energy is taken from its orbital, as calculated in the same structure without that carrier. Not all of that study's levels are settled.", "These further numbers aren't settled. By HSE06's own states, at +2, +1 and 0, (+1/0) lies 0.14 eV above the valence-band top."]}, "run_times": {"this_property": ["Our DFT code, r²SCAN single point (10 atoms, 96 k-points): 14 s on 4 vCPUs (Intel Xeon).", "Our DFT code, HSE06 single point with band energies (10 atoms, 72 k-points, bands at 5 k-points): 32 s on 16 vCPUs (Intel Xeon).", "Our DFT code, r²SCAN single point with band energies (10 atoms, 200 k-points, bands at 4 k-points): 5 s on 4 vCPUs (Intel Xeon).", "Our DFT code, r²SCAN DFPT Γ-point phonons, permittivity and Born charges with their ground state (10 atoms, 96 k-points, further k-points of its own for the field's response): 20 s on 16 vCPUs (Intel Xeon).", "pydefect, finite-size charge corrections, 69 runs: 2 to 4 s each on 4 vCPUs, summing to 3.1 min.", "Its runs, timed or not, include those on the perfect crystal, and the semilocal search for the defect's structures."]}}